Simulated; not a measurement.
{"reaction": "WH6 → WH5 + H", "what": "Loss of H from tungsten hexahydride as a radical, in the gas", "about": "Each species is calculated as one uncharged molecule in vacuum, in its lowest form found, whatever its form in a real solid, liquid or vapour. Molecules are chosen to fill series, and some have never been made.", "series": ["Loss of X from WX6 as a radical, in the gas", "Loss of H from WHZ5 as a radical, in the gas"], "method": {"program": "The DFT code, in Gaussian basis sets, with all electrons and scalar relativity (X2C).", "structures": "Shapes, conformers and spins were searched with the learned potential OrbMol-v2. The lowest few of each spin were then relaxed in PBE0-D3(BJ), which also gave the harmonic vibrations. That used x2c-TZVPPall on C and H, and the energies' basis on other atoms.", "energies": "Single points on those structures, each with a search for lower electronic states, in x2c-TZVPPall (quadruple zeta from K on) with added diffuse functions, and with no counterpoise correction. Open shells are unrestricted, and so is a singlet where that lowers it. Each species has the spin that is lowest in ωB97M-V, which is the main method. ωB97M(2) is a double hybrid. Its second-order term can fail badly for a partly filled d shell, above all in the first row.", "CCSD(T)": "On restricted Hartree–Fock orbitals, in x2c-TZVPPall, plus MP2's change on going to x2c-QZVPPall with added diffuse functions. Hf to Hg instead have cc-pwCVTZ-PP and cc-pwCVQZ-PP, with core potentials. The valence is correlated, with any shells just under it, and the rest is frozen. It isn't extrapolated to a complete basis.", "thermal_terms": "An ideal gas at 1 bar, of rigid rotors with PBE0-D3(BJ)'s unscaled harmonic vibrations. The entropy of modes under about 100 cm⁻¹ is damped by Grimme's formula. Only one conformer counts, so entropies and free energies of floppy molecules are rough. All the methods share these terms, and the spin–orbit shift.", "charges_and_bond_orders": "Intrinsic charges and spin populations come from the DFT code's own form of intrinsic atomic orbitals, and bond orders are Wiberg–Mayer indices in similar orbitals.", "spin_orbit_coupling": "Its shift is that of self-consistent two-component PBE0, in a triple-zeta basis with spin–orbit core potentials on heavy atoms. A light degenerate radical has its first-order lowering instead, and a free F, Cl or Br atom has its hydride's shift plus that lowering (an atom's from the DFT code's built-in PBE atom)."}, "check_against_measurements": "This reaction counts as unchecked, as the check had too few cases like it. On 30 measured transition metals' bond enthalpies (nearly all to F, Cl or methyl, and none of them to Zr or Hf), ωB97M-V is off by a mean of 18 kJ/mol (4.8%), and passes the marks that were set beforehand.", "check_of_the_search": "Of 139 random reactions that were searched again, with 2.5 times the effort and other random starts, 0 of 263 species and 2 of 32 saddles came out over 4 kJ/mol lower. The largest fall in a barrier was 41 kJ/mol (13%). The reaction enthalpies moved by a mean of 0.1 kJ/mol (0.04%). That leaves out 1 whose repeat hadn't ended.", "products_less_reactants": {"enthalpy_at_298_K_kJ_per_mol": {"ωB97M-V": 265.9, "PBE0-D3(BJ)": 264.0, "r²SCAN-D4": 268.1, "ωB97M(2)": 276.4, "CCSD(T)": 273.6}, "agreement": "The 5 values agree on its sign. They span 12 kJ/mol, or 5% of ωB97M-V's.", "its_parts_kJ_per_mol": {"ωB97M-V electronic energy": 287.9, "spin–orbit shift": -0.6, "PBE0-D3(BJ) zero-point energy": -28.1, "heating to 298 K": 6.8}, "PBE0-D3(BJ)_entropy_at_298_K_J_per_mol_K": 131, "ωB97M-V_Gibbs_energy_at_1_bar_kJ_per_mol": {"298 K": 227, "500 K": 199, "700 K": 171}, "D3(BJ)_dispersion's_part_of_PBE0's_value_kJ_per_mol": 1.8}, "the_broken_bond_in_PBE0-D3(BJ)": {"ligand": "H", "distances_Å": {"W–H": 1.7}, "bond_order": 0.92, "relaxed_force_constant_N_per_m": 234, "ligand's_intrinsic_charge_e": -0.19, "ligand's_Bader_charge_e": -0.37, "electronic_energy_to_part_the_unrelaxed_fragments_kJ_per_mol": 319, "their_relaxation_afterwards_kJ_per_mol": {"the rest": -34, "the ligand": 0}}, "ceilings_on_the_rate": {"method": "A rough ceiling, as no path was searched: the equilibrium constant, times the rate at which the two products would rejoin if every collision of hard spheres 5 Å across did so, and at most kT/h. A barrier to rejoining, a change of spin or the need to line up makes the real rate lower, perhaps by powers of ten. It's the forward rate alone, in the high-pressure limit, so a small molecule at a reactor's pressure can be far slower, and a surface far faster. The rates aren't checked against measurements, and an error of 10 kJ/mol changes one 8-fold at 300 °C. The methods share their entropies, whose error can be tenfold too, and isn't in the spread.", "200 °C": {"log10_of_the_rate_per_s": {"ωB97M-V": -11.9, "PBE0-D3(BJ)": -11.6, "r²SCAN-D4": -12.1, "ωB97M(2)": -13.0, "CCSD(T)": -12.7}, "spread_across_methods_in_powers_of_ten": 1.4, "in_ωB97M-V": {"set_by": "the products' parting", "ΔH_kJ_per_mol": 269, "log10_of_the_prefactor_of_exp(−ΔH/RT)_per_s": 17.9}}, "300 °C": {"log10_of_the_rate_per_s": {"ωB97M-V": -6.7, "PBE0-D3(BJ)": -6.5, "r²SCAN-D4": -6.9, "ωB97M(2)": -7.7, "CCSD(T)": -7.4}, "spread_across_methods_in_powers_of_ten": 1.1, "in_ωB97M-V": {"set_by": "the products' parting", "ΔH_kJ_per_mol": 270, "log10_of_the_prefactor_of_exp(−ΔH/RT)_per_s": 17.9}}, "400 °C": {"log10_of_the_rate_per_s": {"ωB97M-V": -3.1, "PBE0-D3(BJ)": -2.9, "r²SCAN-D4": -3.2, "ωB97M(2)": -3.9, "CCSD(T)": -3.7}, "spread_across_methods_in_powers_of_ten": 1.0, "in_ωB97M-V": {"set_by": "the products' parting", "ΔH_kJ_per_mol": 271, "log10_of_the_prefactor_of_exp(−ΔH/RT)_per_s": 18.0}}}, "species": [{"species": "WH6", "name": "tungsten hexahydride", "formula": "H6W", "spin": "singlet", "starts_relaxed": {"by the learned potential": 16, "by DFT, until clearly higher": 3}, "in_PBE0-D3(BJ)": {"bonds_to_the_centre": [{"ligand": "H", "count": 3, "distances_Å": {"W–H": 1.699}, "bond_order": 0.92, "relaxed_force_constant_N_per_m": 235, "ligand's_intrinsic_charge_e": -0.19}, {"ligand": "H", "count": 3, "distances_Å": {"W–H": 1.651}, "bond_order": 0.85, "relaxed_force_constant_N_per_m": 263, "ligand's_intrinsic_charge_e": -0.03}], "angles_degrees": {"H–W–H": [62, 67, 115, 119]}, "centre's_charge_e": {"intrinsic": 0.66, "Bader": 1.69}, "dipole_moment_D": 1.74, "highest_filled_level_eV": -8.52, "orbital_gap_eV": 6.14, "zero_point_energy_kJ_per_mol": 120.7, "entropy_at_298_K_J_per_mol_K": 251, "strongest_harmonic_infrared_bands_[cm⁻¹,km/mol]": [[888, 145], [1159, 102], [1996, 345], [2017, 117], [2118, 138]], "atoms_Å": "W 0.000 0.000 0.000; H 0.645 0.544 -1.475; H -1.331 -1.045 -0.154; H -0.179 1.207 1.184; H 1.511 -0.596 -0.298; H 1.021 -0.203 1.282; H 0.335 -1.541 0.488"}}, {"species": "WH5", "name": "tungsten pentahydride", "formula": "H5W", "spin": "doublet", "⟨S²⟩_in_ωB97M-V": 0.755, "starts_relaxed": {"by the learned potential": 16, "by DFT, until clearly higher": 6}, "in_PBE0-D3(BJ)": {"bonds_to_the_centre": [{"ligand": "H", "count": 2, "distances_Å": {"W–H": 1.689}, "bond_order": 0.93, "relaxed_force_constant_N_per_m": 236, "ligand's_intrinsic_charge_e": -0.18}, {"ligand": "H", "count": 2, "distances_Å": {"W–H": 1.663}, "bond_order": 0.89, "relaxed_force_constant_N_per_m": 253, "ligand's_intrinsic_charge_e": -0.08}, {"ligand": "H", "count": 1, "distances_Å": {"W–H": 1.717}, "bond_order": 0.95, "relaxed_force_constant_N_per_m": 227, "ligand's_intrinsic_charge_e": -0.24}], "angles_degrees": {"H–W–H": [60, 71, 113, 115, 116, 121]}, "centre's_charge_e": {"intrinsic": 0.77, "Bader": 1.65}, "centre's_intrinsic_spin_population": 1.16, "dipole_moment_D": 1.26, "highest_filled_level_eV": -6.58, "orbital_gap_eV": 4.07, "zero_point_energy_kJ_per_mol": 92.6, "entropy_at_298_K_J_per_mol_K": 267, "strongest_harmonic_infrared_bands_[cm⁻¹,km/mol]": [[555, 77], [1966, 230], [2004, 126], [2019, 90], [2075, 130]], "atoms_Å": "W 0.000 0.000 0.000; H -0.789 -0.925 -1.173; H 0.955 -0.079 -1.359; H 0.926 1.312 -0.433; H -0.837 1.416 0.384; H 0.559 -0.891 1.357"}}, {"species": "H", "name": "hydrogen atom", "formula": "H", "smiles": "[H]", "spin": "doublet", "⟨S²⟩_in_ωB97M-V": 0.75}], "run_times": ["search over shapes, conformers and spins, with the learned potential OrbMol-v2, 2 runs (6 to 7 atoms): 16 to 21 s each on 4 vCPUs (AMD EPYC).", "PBE0-D3(BJ) relaxations and vibrations, in the DFT code, 3 runs (1 to 7 atoms): 4 to 591 s each on 4 vCPUs (AMD EPYC, Intel Xeon).", "single points in four functionals, with PBE0's charges and bond orders, in the DFT code, 3 runs (1 to 7 atoms): 7 to 93 s each on 4 vCPUs (AMD EPYC, Intel Xeon).", "PBE0 single points without and with spin–orbit coupling, in the DFT code, 3 runs (1 to 7 atoms): 3 to 25 s each on 4 vCPUs (AMD EPYC).", "CCSD(T) in a triple-zeta basis, and MP2 in a quadruple-zeta one, in the DFT code, 2 runs (6 to 7 atoms): 11 to 39 s each on 8 vCPUs (AMD EPYC).", "CCSD(T) in a triple-zeta basis, and MP2 in a quadruple-zeta one, in the DFT code (1 atoms): 2 s on 4 vCPUs (AMD EPYC).", "PBE0-D3(BJ) single points of the two unrelaxed fragments, in the DFT code (6 atoms): 12 s on 4 vCPUs (AMD EPYC)."]}